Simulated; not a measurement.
{"formula": "LiPuBr4", "space_group": "P2/m", "property": "band gap", "method": {"name": "HSE06, without phonons or spin–orbit coupling", "program": "dft", "known_error": "We have no test on such magnets, and in our tests on four magnetic dioxides of actinides HSE06 missed the measured gap by 0.3 eV on average."}, "notes": ["Whether the gap is direct is judged in the zone of the magnetic cell, which is twice as large as the crystal's primitive cell and folds its bands.", "Spin–orbit coupling, which is left out, splits a partly filled f shell, and may change this gap markedly.", "The remaining notes are on the crystal's structure and ground state.", "A partly filled 5f shell has several states in r²SCAN, and a calculation can end in one that is up to 0.1 eV per atom above the lowest, with another gap and another ranking of the magnetic orders.", "r²SCAN puts the filled 5f levels of plutonium too high and the empty ones too low, so the real gap may be much wider than r²SCAN's, as it was by 1.5 to 2 eV in our tests of three dioxides.", "r²SCAN+rVV10 can choose the wrong magnetic order, or give one to a crystal that really has none."], "caution": "The crystal's structure or ground state is in some doubt; see the notes after the results.", "structure": {"cell": {"a": 6.244, "b": 4.226, "c": 6.906, "beta": 92.13}, "sites": [["Li", "1a", 0, 0, 0], ["Pu", "1f", 0, 0.5, 0.5], ["Br", "2m", 0.2568, 0, 0.6785], ["Br", "2n", 0.2403, 0.5, 0.1632]], "relaxed_in": "r²SCAN+rVV10", "starting_structure": "a calculated one from the Alexandria database"}, "values": {"band_gap_eV": 3.37, "gap_type": "indirect, but nearly direct", "least_direct_gap_eV": 3.4, "band_gap_with_spin_orbit_eV": null}, "ground_state": {"method": "r²SCAN+rVV10", "program": "dft", "energy_above_hull_meV_per_atom": 51, "band_gap_eV": 1.06, "band_gap_with_spin_orbit_eV": 0.85, "magnetic_order": "antiferromagnetic"}, "notes_on_the_results": {"notes": ["HSE06 with spin–orbit coupling isn't set up here for magnets. The change that the coupling makes in r²SCAN+rVV10 would leave a gap of 3.17 eV, but what it does to this partly filled shell there needn't hold in HSE06.", "The remaining notes are on the crystal's structure and ground state.", "The ground state's moments on plutonium are the spins alone, without the orbital moments that spin–orbit coupling brings. The real moments on plutonium, and their order, may be quite different, or they may vanish."]}, "run_times": {"this_property": ["HSE06 single point with band energies, 2 runs (12 atoms, 3×3×3 k-mesh, bands at 5 k-points, spin-polarised): 4.7 to 26 min each on 16 vCPUs (Intel Xeon).", "PBEsol+U single point, 2 runs (12 atoms, 9 k-points, spin-polarised): 16 to 18 s each on 4 vCPUs (Intel Xeon).", "PBEsol+U search for the lowest filling of the orbitals (12 atoms, 9 k-points, spin-polarised, light settings): 70 s on 4 vCPUs (Intel Xeon).", "Together these used 8.4 vCPU-hours."]}}